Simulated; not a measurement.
{"material": "amorphous Co₈₄Zr₁₆", "nominal_atomic_percent": {"Co": 84.0, "Zr": 16.0}, "how_its_cells_were_made": "The learned potential PET-OMat-S 1.0 cooled 4 melts of about 100 atoms (starting temperature 1600 to 1900 K) at 13 to 15 K/ps, with its pressure corrected to DFT's, to 45% of their starting temperature, and then to 300 K in a few ps. VASP, in r²SCAN at one k-point, with collinear spin from a ferromagnetic start, then relaxed each glass's atoms and volume at 0 K. So fast a quench leaves more disorder than a real glass has, and the composition may really crystallise or unmix.", "cell": "Number 1 of 4. One cell's values scatter about the glass's.", "atoms_in_the_cell": {"Co": 84, "Zr": 16}, "structure": {"method": "A learned potential's quench, relaxed in r²SCAN by VASP.", "cubic_cell_side_angstrom": 10.808, "positions_angstrom": {"Co": [[5.11, 9.38, 3.26], [1.83, 3.11, 0.11], [10.24, 6.72, 7.99], [8.98, 4.83, 1.21], [0.56, 8.81, 8.29], [6.78, 6.12, 9.94], [7.83, 2.78, 6.56], [1.74, 6.68, 7.21], [10.04, 0.32, 8.98], [7.61, 1.74, 9.06], [3.77, 5.03, 7.33], [8.32, 5.07, 7.98], [6.07, 1.31, 6.69], [10.65, 4.53, 7.09], [9.31, 3.19, 2.95], [3.16, 2.7, 4.08], [2.67, 7.37, 5.08], [4.98, 10.14, 10.16], [4.67, 2.52, 2.13], [7.71, 5.07, 3.37], [10.07, 5.51, 3.29], [9.48, 8.93, 9.69], [0.39, 10.6, 6.59], [4.05, 7.42, 7.29], [9.27, 9.14, 7.13], [4.93, 1.13, 8.67], [7.82, 0.22, 0.04], [8.86, 0.7, 6.86], [1.2, 1.28, 4.42], [7.84, 4.0, 10.13], [8.85, 7.6, 3.55], [1.15, 10.01, 2.28], [0.7, 7.82, 3.67], [2.96, 8.66, 3.14], [0.28, 8.18, 5.96], [10.7, 1.28, 2.51], [4.97, 4.46, 3.8], [7.68, 9.26, 2.24], [6.25, 8.28, 6.58], [0.84, 9.4, 10.65], [10.19, 4.6, 9.63], [0.51, 5.9, 5.31], [9.79, 10.4, 0.97], [5.02, 0.93, 4.49], [3.24, 0.16, 3.4], [0.85, 2.47, 8.78], [0.09, 2.08, 6.59], [9.39, 2.86, 8.3], [2.96, 5.84, 0.55], [4.34, 9.11, 5.4], [4.57, 9.8, 7.68], [0.59, 7.02, 10.0], [9.02, 6.47, 10.17], [4.07, 3.75, 10.49], [2.31, 1.68, 2.06], [1.56, 5.81, 2.96], [0.54, 3.61, 4.63], [2.06, 3.43, 6.52], [4.72, 6.14, 5.5], [3.04, 4.15, 2.12], [5.63, 8.06, 9.05], [4.52, 5.92, 9.49], [5.92, 2.18, 10.6], [9.41, 1.7, 4.76], [3.08, 10.07, 0.9], [1.07, 0.81, 0.36], [3.29, 2.7, 8.44], [6.14, 6.16, 7.52], [3.81, 6.42, 3.01], [0.76, 3.5, 2.35], [7.91, 7.54, 8.38], [7.66, 6.76, 1.48], [9.13, 4.16, 5.25], [7.46, 2.75, 1.43], [2.79, 4.92, 4.83], [1.82, 9.75, 4.82], [1.99, 7.74, 1.33], [8.42, 0.82, 2.54], [2.41, 9.08, 6.95], [6.7, 4.78, 5.69], [0.56, 5.28, 0.82], [3.66, 1.43, 0.1], [4.7, 3.28, 5.87], [7.45, 8.56, 10.76]], "Zr": [[5.88, 3.71, 8.31], [5.81, 0.32, 1.75], [2.15, 0.21, 8.96], [9.99, 9.97, 4.15], [7.06, 10.21, 5.01], [3.2, 0.95, 6.23], [5.8, 4.83, 1.33], [6.27, 7.21, 3.76], [1.88, 4.93, 9.03], [10.14, 7.8, 1.43], [8.59, 6.75, 5.84], [7.17, 10.14, 8.39], [6.84, 2.61, 4.01], [2.95, 8.06, 9.53], [5.01, 7.94, 0.99], [9.81, 2.31, 0.16]]}}, "density": {"method": "The volume that VASP's r²SCAN gave after the learned potential's quench.", "known_error": "Against 31 measured amorphous metals it was 3% high on average, and its root-mean-square error in a change was 9%.", "g_per_cm3": 8.43}}